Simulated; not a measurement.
{"material": "amorphous Ge₂₈Si₂₄As₈Se₄₀", "nominal_atomic_percent": {"As": 8.0, "Ge": 28.0, "Se": 40.0, "Si": 24.0}, "how_its_cells_were_made": "A learned potential (a NEP) cooled 6 melts of about 100 atoms (starting temperature 1200 K) at 0.7 K/ps, under 0.3 GPa, and another, PET-MAD, annealed them. VASP, in r²SCAN+rVV10 without spin, then relaxed each glass's atoms and volume at 0 K. The melts were cooled under a load, which was chosen to bring six trial glasses near their measured densities. So fast a quench leaves more disorder than a real glass has, and the composition may really crystallise or unmix.", "cell": "Number 5 of 6. One cell's values scatter about the glass's.", "atoms_in_the_cell": {"As": 8, "Ge": 28, "Se": 40, "Si": 24}, "structure": {"method": "A learned potential's quench, last relaxed in r²SCAN+rVV10 by our DFT code.", "cubic_cell_side_angstrom": 13.654, "positions_angstrom": {"As": [[4.59, 4.12, 11.13], [6.01, 6.62, 6.99], [2.87, 3.56, 0.46], [10.81, 11.17, 1.15], [9.79, 9.28, 9.43], [3.32, 7.86, 11.94], [8.7, 3.74, 6.04], [11.84, 3.05, 8.79]], "Ge": [[9.24, 9.77, 7.09], [11.54, 0.68, 11.76], [8.15, 7.72, 6.18], [5.85, 11.85, 5.24], [11.32, 9.74, 5.64], [9.58, 5.87, 6.92], [6.88, 8.53, 2.53], [7.07, 7.78, 0.15], [5.18, 10.23, 1.55], [9.14, 2.41, 3.08], [9.07, 10.95, 2.94], [7.66, 3.11, 9.73], [7.44, 9.15, 10.05], [7.66, 11.73, 6.96], [1.26, 6.68, 12.65], [10.82, 13.46, 0.38], [6.66, 11.31, 9.15], [8.27, 12.81, 10.22], [9.45, 2.56, 8.08], [11.97, 12.85, 9.54], [10.26, 11.39, 10.64], [9.03, 8.36, 3.81], [6.41, 6.94, 9.47], [1.79, 13.38, 0.17], [6.52, 11.99, 2.82], [2.92, 1.29, 1.76], [7.45, 1.21, 11.25], [4.73, 6.96, 0.09]], "Se": [[0.96, 0.32, 7.64], [3.05, 5.61, 8.55], [0.56, 4.75, 11.4], [11.76, 1.63, 5.35], [1.5, 1.48, 3.65], [13.23, 6.84, 8.76], [10.06, 5.86, 9.36], [9.21, 13.65, 7.96], [12.23, 1.34, 1.59], [13.47, 8.48, 11.85], [10.41, 12.02, 4.81], [2.2, 5.96, 3.07], [4.44, 11.92, 9.71], [8.64, 0.65, 1.12], [3.22, 11.6, 13.09], [1.83, 7.71, 5.77], [5.22, 1.01, 12.18], [3.14, 9.43, 2.69], [5.8, 2.76, 8.29], [7.83, 0.99, 4.78], [0.73, 11.9, 1.72], [9.63, 6.07, 2.86], [12.38, 8.33, 1.6], [10.59, 2.9, 12.31], [1.83, 11.35, 5.28], [12.58, 10.73, 7.69], [5.26, 0.75, 2.36], [4.9, 3.57, 5.02], [0.94, 3.77, 6.71], [12.94, 4.54, 1.81], [5.0, 9.76, 6.18], [10.74, 6.15, 12.95], [2.34, 9.37, 8.8], [11.67, 5.7, 5.74], [1.93, 1.53, 10.68], [4.51, 0.04, 5.99], [6.95, 11.75, 12.82], [0.2, 12.04, 10.98], [5.67, 6.71, 3.53], [7.18, 3.79, 2.48]], "Si": [[12.79, 4.91, 7.53], [8.55, 2.2, 13.07], [5.62, 1.43, 4.59], [2.38, 3.46, 11.78], [4.92, 12.44, 11.86], [1.31, 5.39, 1.11], [8.04, 5.43, 10.41], [6.45, 4.21, 6.67], [0.09, 12.22, 6.46], [7.31, 4.02, 0.25], [0.34, 0.41, 11.98], [5.01, 4.61, 13.4], [13.55, 0.01, 2.83], [11.45, 6.27, 1.6], [12.41, 13.18, 4.78], [11.57, 8.42, 13.08], [1.66, 7.34, 8.01], [10.01, 10.21, 12.76], [8.29, 5.92, 12.79], [2.74, 9.66, 6.54], [7.71, 9.58, 12.4], [13.16, 2.02, 7.12], [4.24, 6.32, 10.37], [3.88, 7.35, 2.34]]}}, "density": {"method": "The volume that VASP's r²SCAN+rVV10 gave after the learned potential's quench.", "known_error": "It was about 4% under the measured density in 32 chalcogenide glasses and films.", "g_per_cm3": 4.22}, "thermal_conductivity": {"method": "Calculated by the harmonic theory of Allen and Feldman, in r²SCAN+rVV10 without spin, by our plane-wave PAW DFT code. That relaxed the cell's atoms again at its volume, to 0.003 eV/Å, and found its force constants by perturbation theory, at 300 eV and Γ. They were interpolated to 4×4×4 wavevectors, with the long-ranged forces of the Born charges. A mode's diffusivity sums its couplings to the others by the heat flux, and we gave that sum's delta function a Gaussian's standard deviation of 0.53 meV, which is four spacings of the lower half of the modes. The modes have Bose–Einstein statistics, and the structure is frozen at every temperature. Anharmonicity, the long free paths of sound waves, any electrons' heat and a film's interfaces are left out.", "known_error": "It usually reads low, and it failed its check on changes. For about 35 chalcogenide glasses and films at room temperature, it gave a median of about 0.75 of the measured value, and 0.6 to 1.15 for eight in ten. Most bulk selenides read about 0.7, as did Ge₂Sb₂Te₅, the best-measured film, while one laboratory's films and two Te-rich glasses mostly read high. It followed the changes among bulk Ge–Ga–Se glasses, but among like tellurides it did worse than assuming none. Other temperatures are unchecked, and many such glasses soften or crystallise below 600 K.", "at_300_k_w_per_m_k": 0.22, "along_x_y_and_z_at_300_k_w_per_m_k": [0.213, 0.25, 0.197], "by_temperature_w_per_m_k": {"100 K": 0.188, "150 K": 0.205, "200 K": 0.213, "250 K": 0.217, "300 K": 0.22, "400 K": 0.223, "500 K": 0.224, "600 K": 0.225}}, "dielectric_response": {"method": "Perturbation theory in r²SCAN+rVV10 by our DFT code, on one shifted k-point, with the ions' part from the harmonic modes at Γ. One soft mode can dominate that part in a cell.", "known_error": "These weren't checked against measurements, and defect levels in a quenched cell's gap can inflate them. In 99 chalcogenide cells the electronic constant was a median 6% above that of a method in VASP, and the static one 9%. In this cell, the program warned that the k-points may be too few for this response.", "electronic_dielectric_constant": 12.6, "static_dielectric_constant": 18.2, "mean_born_charges_e": {"As": -0.95, "Ge": 1.05, "Se": -1.63, "Si": 1.81}}, "run_times": ["r²SCAN+rVV10 relaxation, perturbation theory with a field and Allen–Feldman sums in our DFT code (100 atoms): 868 s on 16 vCPUs (AMD EPYC)."]}